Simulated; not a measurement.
{"formula": "Li3Cr2PuS6", "space_group": "C2/m", "property": "magnetic ground state among collinear orders", "method": {"name": "r²SCAN", "program": "dft", "known_error": "On compounds of Ce, Yb and the actinides in our tests, it told rightly whether a magnet has a net moment or is an antiferromagnet in 29 of 41, and gave moments to 30 of 43 that have no magnetic order."}, "notes": ["The moments are spins alone, and a site's is that within a sphere whose radius is about 0.4 of its atom's shortest bond.", "A label such as S1 counts that element's sites, in the structure's order.", "The values with spin–orbit coupling rest on a further run, with no atom moved and the spins started along c. All the others leave it out. A small change in an actinide's spin doesn't show that the coupling matters little.", "A partly filled 5f shell has several states in r²SCAN, and a calculation can end in one that is up to 0.1 eV per atom above the lowest, with another gap and another ranking of the magnetic orders.", "The moments on plutonium are the spins alone, without the orbital moment, which opposes the spin and is usually as large or larger. The real moments on plutonium, and their order, may be quite different, or they may vanish. With five 5f electrons plutonium's real moment is about 1 μB at most, and with six it is zero, so a larger spin here doesn't mean a larger real moment.", "r²SCAN puts the filled 5f levels of plutonium too high and the empty ones too low, so the real gap may be much wider than r²SCAN's.", "The ground state's two gaps alone don't show whether spin–orbit coupling has inverted the bands.", "With spin–orbit coupling a gap in r²SCAN is usually too narrow, unless the bands are inverted, so it needn't be nearer the real one than the gap without."], "caution": "Some of these results are doubtful; see the notes after them.", "structure": {"cell": {"a": 6.301, "b": 10.948, "c": 6.467, "beta": 109.1}, "sites": [["Li", "2a", 0, 0, 0], ["Li", "4g", 0, 0.3329, 0], ["Cr", "4h", 0, 0.1669, 0.5], ["Pu", "2d", 0, 0.5, 0.5], ["S", "4i", 0.213, 0, 0.7385], ["S", "8j", 0.2394, 0.1834, 0.2673]], "relaxed_in": "r²SCAN", "starting_structure": "a calculated one from the Alexandria database"}, "values": {"magnetic_order": "ferromagnetic", "kind_of_order_is_decided_in_this_method": false, "net_moment_μB_per_formula_unit": 11.0, "magnetisation_T": 0.61, "site_moments_μB": {"Cr": 2.88, "Pu": 4.63, "S1": -0.07, "S2": -0.08}, "with_spin_orbit": {"sizes_of_spin_moments_μB": {"Cr": 2.88, "Pu": 4.44}, "net_spin_moment_μB_per_formula_unit": 10.85}, "without_it_on_the_same_k_points": {"sizes_of_spin_moments_μB": {"Cr": 2.88, "Pu": 4.63}, "net_spin_moment_μB_per_formula_unit": 11.0}, "list_of_orders": [{"order": "parallel spins", "energy_meV_per_magnetic_atom": 0}, {"order": "spins opposed in none of the Cr–Cr pairs at 3.64 Å, none of the Cr–Pu pairs at 3.64 Å, all at 6.46 Å and all of the Cr–Cr pairs at 6.46 Å", "energy_meV_per_magnetic_atom": 0.9}, {"order": "spins opposed in 2/3 of the Cr–Cr pairs at 3.64 Å, 1/3 of the Cr–Pu pairs at 3.64 Å, half at 6.46 Å and 1/4 of the Cr–Cr pairs at 6.46 Å", "energy_meV_per_magnetic_atom": 22}, {"order": "Cr opposed to Pu (spins opposed in none of the Cr–Cr pairs at 3.64 Å, all of the Cr–Pu pairs at 3.64 Å, all at 6.46 Å and none of the Cr–Cr pairs at 6.46 Å)", "energy_meV_per_magnetic_atom": 25}, {"order": "spins opposed in all of the Cr–Cr pairs at 3.64 Å, half of the Cr–Pu pairs at 3.64 Å, half at 6.46 Å and half of the Cr–Cr pairs at 6.46 Å", "energy_meV_per_magnetic_atom": 37}]}, "ground_state": {"method": "r²SCAN", "program": "dft", "energy_above_hull_meV_per_atom": 42}, "notes_on_the_results": {"notes": ["By their coarse meshes of k-points, the list's energies can be several meV off.", "The magnetic order is undecided, since the lowest states are too close to rank with confidence. One of them has opposed spins and no net moment, and the values are for another.", "This is the lowest state found from 16 collinear starts. The list's distances and energies, per Cr or Pu atom, are from rougher runs with fewer k-points, on the structure relaxed from parallel spins. With the full k-points, and relaxed only where that promised a gain, the best other state lies 0.8 meV per Cr or Pu atom higher. The gap depends on the order: in r²SCAN and on the same k-points, another state, with opposed spins and no net moment, has a gap that is 0.19 eV wider. The list leaves out further states, from +23 up."]}}